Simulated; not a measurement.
{"material": "Pm-3m TbHg(110) on Pm-3m HfRu(110)", "family": "joints between two conductors", "design": {"substrate": "HfRu", "film": "TbHg", "fit": 1}, "method": "One abrupt interface between two stoichiometric slabs in vacuum, at 0 K, with the film strained to the substrate. Each crystal was relaxed beforehand in r²SCAN+rVV10 in VASP. The learned potential PET-MAD ranked its faces and endings, and with D3 chose the arrangement, and but for a ferromagnet set the film's thinning and inner displacements and each slab's far face, which DFT holds as they are. r²SCAN+rVV10 in our DFT code (PAW, 480 eV, dipole correction) relaxed up to 6 Å on each side of the interface, and the same atoms of each slab alone, for up to three pairs of endings. The values are those of the pair with the highest work of separation less what its two cuts cost in the potential.", "check_against_measurements": {"summary": "The works were compared with published values for 30 pairs. The 6 pairs of solid elements, whose values rest on estimated surface energies, were 0.27 J/m² off (root mean square), but the 24 of a metal on a carbide, nitride or boride, mostly measured as liquid drops and then raised by 28% (the median by which the solid metals' calculated surface energies exceed their liquids' measured surface tensions), were 1.3 J/m² too high on average, and their differences hardly beat predicting none (1.15 against 1.26 J/m²). The work functions of 41 faces, nearly all of elements, were 0.31 eV off, and 0.11 eV too low on average. Works between other compounds, and the distance, are unchecked. About a fifth of the library was added after this comparison: most of its magnets, ordered alloys and semimetals, every crystal of over 24 atoms, and those with Pr, Nd or a noble gas.", "properties": {"work of separation": {"bar": "missed, with an error in a change of 1.18 J/m², against a bar of 0.45 and 1.44 for predicting no change", "least_change_taken_as_resolved": "1.45 J/m²"}, "contact potential": {"bar": "missed, with an error in a change of 0.41 eV, against a bar of 0.30 and 0.82 for predicting no change", "least_change_taken_as_resolved": "0.45 eV"}}}, "known_limit": "Where our DFT code holds a lanthanide's 4f shell in the core, it uses pslibrary's PAW files with an added f projector. That projector was set by agreement with VASP, so a repeat in VASP isn't wholly independent.", "warnings": ["The 4f electrons of Tb are held in the core, as for a trivalent atom.", "Nothing tests whether the two crystals would react, or whether this interface could be grown. Other faces, endings or oxygen contents can give very different values."], "substrate": {"formula": "HfRu", "space_group": "Pm-3m", "lattice_lengths_A": [3.219, 3.219, 3.219], "face": "(110)", "cells_in_the_ending": 1, "outer_planes_before_relaxing": "HfRu, HfRu at 2.3 Å", "bare_work_function_eV": 4.48}, "film": {"formula": "TbHg", "space_group": "Pm-3m", "lattice_lengths_A": [3.695, 3.695, 3.695], "face": "(110)", "cells_in_the_ending": 1, "outer_planes_before_relaxing": "TbHg, TbHg at 2.6 Å", "bare_work_function_eV": 3.73}, "fit": "3 cells of TbHg(110) on 4 of HfRu(110), with [1-11] along [001], in 58.6 Å² and 78 atoms; the film is strained by +0.6% and +0.6% in the plane and −0.4% along its normal", "values": {"work_of_separation_J_per_m2": 3.03, "shortest_distance_across_A": 2.94, "contact_potential_eV": -0.75}, "standard_errors": {}, "definitions": {"work_of_separation_J_per_m2": "The energy to part the interface into two relaxed slabs, with the film still strained.", "shortest_distance_across_A": "The shortest distance between an atom of the substrate and one of the film.", "contact_potential_eV": "The film's work function less the substrate's, on the bare faces that join."}, "search": ["the learned potential PET-MAD, with D3's dispersion, relaxed 32 placings, and has a work of separation of 3.19 J/m² for this one", "HfRu ends, before relaxing and in one cell of its face, in HfRu, HfRu at 2.3 Å", "TbHg ends, before relaxing and in one cell of its face, in TbHg, TbHg at 2.6 Å", "the potential has no spin, and was given Y in place of Tb"], "other_endings": [], "bonding": "shortest distance across 2.94 Å (Hg–Ru, the film's atom first); contacts within 1.17 times their covalent radii and 0.7 Å of both atoms' shortest: Hg–Ru 6.8 per nm² at 2.94–3.09 Å, Tb–Ru 6.8 per nm² at 2.96–2.99 Å, Hg–Hf 10.2 per nm² at 2.98–3.25 Å, Tb–Hf 10.2 per nm² at 3.19–3.37 Å", "structure": {"cell_A": [[6.439, 0.0, 0.0], [0.0, 9.106, 0.0], [0.0, 0.0, 38.4]], "symbols": "Hf Ru Hf Ru Hf Ru Hf Ru Hf Ru Hf Ru Hf Ru Hf Ru Hf Ru Hf Ru Hf Ru Hf Ru Hf Ru Hf Ru Hf Ru Hf Ru Hf Ru Hf Ru Hf Ru Hf Ru Hf Ru Hf Ru Hf Ru Hf Ru Tb Hg Tb Hg Tb Hg Tb Hg Tb Hg Tb Hg Tb Hg Tb Hg Tb Hg Tb Hg Tb Hg Tb Hg Tb Hg Tb Hg Tb Hg", "substrate_atoms": 48, "positions_from_the_learned_potential_A": [[0.01, 2.28, 6.98], [1.62, 9.1, 7.21], [0.0, 9.1, 9.27], [1.61, 2.27, 9.32], [0.0, 2.28, 11.61], [1.61, 0.0, 11.61], [6.44, 9.1, 13.88], [1.61, 2.28, 13.88], [6.43, 2.28, 16.19], [1.59, 9.1, 16.15], [6.37, 0.03, 18.48], [1.62, 2.25, 18.4], [0.01, 6.83, 6.98], [1.62, 4.55, 7.21], [0.0, 4.55, 9.27], [1.61, 6.83, 9.32], [0.0, 6.83, 11.61], [1.61, 4.55, 11.61], [0.0, 4.56, 13.88], [1.61, 6.83, 13.89], [0.0, 6.83, 16.22], [1.61, 4.55, 16.18], [0.08, 4.53, 18.48], [1.59, 6.88, 18.42], [3.22, 2.28, 6.98], [4.83, 9.1, 7.21], [3.22, 9.1, 9.27], [4.83, 2.27, 9.32], [3.22, 2.28, 11.61], [4.83, 0.0, 11.61], [3.22, 0.0, 13.87], [4.83, 2.28, 13.88], [3.22, 2.28, 16.19], [4.82, 0.01, 16.18], [3.17, 9.08, 18.43], [4.81, 2.31, 18.4], [3.22, 6.83, 6.98], [4.83, 4.55, 7.21], [3.22, 4.55, 9.27], [4.83, 6.83, 9.32], [3.22, 6.83, 11.61], [4.83, 4.55, 11.61], [3.22, 4.56, 13.87], [4.83, 6.83, 13.88], [3.22, 6.83, 16.19], [4.84, 4.56, 16.15], [3.27, 4.59, 18.43], [4.84, 6.78, 18.41], [5.36, 5.34, 31.38], [2.14, 5.34, 31.42], [1.07, 3.82, 28.81], [6.44, 6.86, 28.83], [5.36, 5.34, 26.21], [2.14, 5.34, 26.21], [1.03, 3.81, 23.54], [6.43, 6.86, 23.66], [5.06, 5.5, 21.11], [1.87, 5.24, 20.96], [1.07, 8.37, 31.38], [4.29, 8.38, 31.42], [3.21, 6.86, 28.81], [2.15, 0.79, 28.83], [1.07, 8.37, 26.21], [4.29, 8.37, 26.21], [3.21, 6.86, 23.69], [2.15, 0.84, 23.66], [1.36, 8.19, 21.12], [4.56, 8.46, 20.96], [3.21, 2.3, 31.38], [6.43, 2.3, 31.42], [5.36, 0.79, 28.81], [4.29, 3.82, 28.83], [3.21, 2.3, 26.21], [6.43, 2.3, 26.21], [5.39, 0.81, 23.53], [4.27, 3.78, 23.66], [3.2, 2.29, 20.85], [6.43, 2.3, 20.82]], "relaxed_positions_A": [[0.01, 2.28, 6.98], [1.62, 9.1, 7.21], [0.0, 9.1, 9.27], [1.61, 2.27, 9.32], [0.0, 2.28, 11.61], [1.61, 0.0, 11.61], [6.44, 9.1, 13.88], [1.61, 2.28, 13.88], [6.44, 2.28, 16.18], [1.6, 9.11, 16.15], [6.38, 0.03, 18.49], [1.63, 2.25, 18.37], [0.01, 6.83, 6.98], [1.62, 4.55, 7.21], [0.0, 4.55, 9.27], [1.61, 6.83, 9.32], [0.0, 6.83, 11.61], [1.61, 4.55, 11.61], [-0.0, 4.56, 13.88], [1.61, 6.83, 13.88], [-0.0, 6.83, 16.21], [1.61, 4.54, 16.16], [0.05, 4.53, 18.49], [1.59, 6.89, 18.39], [3.22, 2.28, 6.98], [4.83, 9.1, 7.21], [3.22, 9.1, 9.27], [4.83, 2.27, 9.32], [3.22, 2.28, 11.61], [4.83, 0.0, 11.61], [3.22, -0.0, 13.87], [4.83, 2.28, 13.88], [3.22, 2.28, 16.15], [4.83, 0.01, 16.16], [3.18, 9.09, 18.41], [4.81, 2.31, 18.37], [3.22, 6.83, 6.98], [4.83, 4.55, 7.21], [3.22, 4.55, 9.27], [4.83, 6.83, 9.32], [3.22, 6.83, 11.61], [4.83, 4.55, 11.61], [3.22, 4.56, 13.87], [4.83, 6.83, 13.88], [3.22, 6.83, 16.18], [4.84, 4.56, 16.15], [3.26, 4.57, 18.41], [4.84, 6.77, 18.39], [5.36, 5.33, 31.37], [2.14, 5.33, 31.4], [1.07, 3.81, 28.79], [6.44, 6.85, 28.81], [5.36, 5.33, 26.19], [2.14, 5.33, 26.19], [1.03, 3.8, 23.53], [6.43, 6.85, 23.63], [4.96, 5.55, 21.1], [1.79, 5.17, 20.93], [1.07, 8.36, 31.37], [4.29, 8.37, 31.4], [3.21, 6.85, 28.79], [2.15, 0.78, 28.81], [1.07, 8.37, 26.19], [4.29, 8.37, 26.19], [3.22, 6.85, 23.74], [2.15, 0.83, 23.69], [1.47, 8.14, 21.1], [4.65, 8.51, 20.93], [3.21, 2.29, 31.37], [6.43, 2.3, 31.4], [5.36, 0.78, 28.79], [4.29, 3.81, 28.81], [3.21, 2.29, 26.19], [6.43, 2.29, 26.19], [5.4, 0.79, 23.53], [4.27, 3.76, 23.69], [3.21, 2.29, 20.87], [6.44, 2.29, 20.82]], "largest_force_eV_per_A": 0.023}, "run_times": ["structure search with the learned potential PET-MAD and D3 (78 atoms): 139 s on 16 vCPUs (AMD EPYC).", "r²SCAN+rVV10 relaxation of a slab in our DFT code, 3 runs (30 to 78 atoms): 70 to 321 s each on 16 vCPUs (AMD EPYC, Intel Xeon).", "r²SCAN+rVV10 single point of a slab in our DFT code, 3 runs (30 to 78 atoms): 19 to 244 s each on 16 vCPUs (AMD EPYC)."]}